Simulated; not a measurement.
{"formula": "ScGa6Al2", "space_group": "P2_1/c", "property": "orbital make-up of the electronic states", "method": {"name": "r²SCAN, with Löwdin's projections of the states", "program": "our DFT code", "known_error": "In our tests on 61 crystals, our DFT code and VASP agreed within 0.05 eV on a centre and 1 point on a share nine times in ten, but another choice of orbitals often changes a share by 10 to 60% of itself, and typically moves a centre by 0.1 eV, or by 0.3 for an early metal's d and 0.7 for a metal's p."}, "notes": ["Our DFT code projects the states on free atoms' orbitals, made orthogonal by Löwdin's method, and our own script averages over energy, so counts and shares are approximate.", "A shell's centre is the mean energy of the middle 80% of its filled states, over all its element's atoms, and its marks are the means around their 10% and 90% points. Its count includes its share of the bonds, so a formally empty shell has one too.", "Energies are from the Fermi level, and states are counted down to −17 eV. A shell may have gaps between its marks, so its centre is a mean and needn't be a level. Weight in a distant band can pull a mark far out, and the centre too.", "Densities of states are of both spins, and are converged to about 5%, except beside narrow peaks and in dips. Those at the Fermi level are averaged over about 0.1 eV, so beside a steep edge they take in its tail.", "The rest of the states lies in shells that aren't named, such as most elements' outer s, or in no orbital, as between the atoms. Most metals' empty p shells aren't projected on, so their neighbours' counts and shares take in part of that weight.", "The d shell of Sc is wide enough to take in part of the neighbours' states, so its weight in the filled states and at the Fermi level can be too high."], "structure": {"cell": {"a": 4.122, "b": 9.865, "c": 8.227, "beta": 107.19}, "sites": [["Sc", "2a", 0, 0, 0], ["Ga", "4e", 0.008, 0.2179, 0.515], ["Ga", "4e", 0.2196, 0.007, 0.3701], ["Ga", "4e", 0.3912, 0.1455, 0.8298], ["Al", "4e", 0.3769, 0.6468, 0.3076]], "relaxed_in": "r²SCAN", "starting_structure": "a calculated one from the Alexandria database"}, "values": {"filled_shells": {"Sc 3d": {"electrons_per_atom": 2.1, "centre_eV": -2.21, "lower_mark_eV": -6.0, "upper_mark_eV": -0.3}, "Ga 4s": {"electrons_per_atom": 1.1, "centre_eV": -6.08, "lower_mark_eV": -9.9, "upper_mark_eV": -1.7}, "Ga 4p": {"electrons_per_atom": 2.0, "centre_eV": -3.73, "lower_mark_eV": -8.6, "upper_mark_eV": -0.7}, "Al 3p": {"electrons_per_atom": 1.9, "centre_eV": -4.21, "lower_mark_eV": -9.0, "upper_mark_eV": -0.9}}, "states_at_the_fermi_level_per_eV_per_atom": 0.31, "mean_states_per_eV_per_atom_in_ranges_from_the_fermi_level": {"−1.5 to 0 eV": 0.4, "−0.3 to 0 eV": 0.36, "0 to 0.3 eV": 0.33, "0 to 1.5 eV": 0.4}, "shares_at_the_fermi_level_percent": {"Ga 4p": 46, "Sc 3d": 21, "Al 3p": 13, "Ga 4s": 12, "the rest": 8}, "states_at_the_fermi_level_per_eV_per_atom_of_its_element": {"Sc 3d": 0.61, "Ga 4s": 0.057, "Ga 4p": 0.22, "Al 3p": 0.18}}, "ground_state": {"method": "r²SCAN", "program": "our DFT code", "energy_above_hull_meV_per_atom": 100, "magnetic_order": "none"}, "notes_on_the_results": {"notes": ["Within 1.5 eV of the Fermi level the density of states, per eV and atom and averaged over about 0.1 eV, is highest (0.45) at −1.45 eV. Within 1.5 eV of the Fermi level it is lowest (0.31) at the Fermi level."]}, "run_times": {"this_property": ["Our DFT code, r²SCAN single point with density of states (18 atoms, 180 k-points, 1,008-point k-mesh for the density of states): 2.6 min on 16 vCPUs (Intel Xeon)."]}}